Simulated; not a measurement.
{"formula": "Ca2Ti6O11N2", "space_group": "Cm", "property": "relaxed structure and formation energy", "method": {"name": "r²SCAN", "program": "dft", "known_error": "On oxides and halides in our tests, it missed measured formation enthalpies by 0.07 eV per atom and volumes by 1% on average. Its competing phases and elements may have used any of our builds. Put on one zero, their energies agreed within 0.13 meV per atom in nine of ten, but about one magnetic run in fifty ended in another state."}, "notes": ["A learned potential took the relaxation's first steps, and DFT finished it. No distortion of lower symmetry was looked for, except any that an order of spins or orbitals brings, so the crystal may be unstable against one.", "The hull is built from a list of measured and predicted phases of these elements, in the same method. Most of those were relaxed by a learned potential and then loosely by DFT, which in a few left the potential's cell as it was.", "In our tests the cohesive energies of 22 transition metals missed by 0.4 eV per atom on average, and a compound carries its elements' errors in proportion.", "A label such as Ca1 counts that element's sites, in the structure's order.", "The relaxed crystal is itself among the listed phases, one from the Materials Project.", "The gap in r²SCAN is typically 20 to 30% too narrow, by our tests."], "caution": "Some of these results are doubtful; see the notes after them.", "structure": {"cell": {"a": 14.661, "b": 3.775, "c": 9.388, "beta": 100.9}, "sites": [["Ca", "2a", 0, 0, 0], ["Ca", "2a", 0.0892, 0, 0.5492], ["Ti", "2a", 0.3126, 0, 0.0706], ["Ti", "2a", 0.3659, 0, 0.4014], ["Ti", "2a", 0.4115, 0, 0.7241], ["Ti", "2a", 0.66, 0, 0.8961], ["Ti", "2a", 0.6923, 0, 0.2547], ["Ti", "2a", 0.7743, 0, 0.5946], ["O", "2a", 0.1782, 0, 0.9318], ["O", "2a", 0.232, 0, 0.2485], ["O", "2a", 0.3848, 0, 0.939], ["O", "2a", 0.4098, 0, 0.2272], ["O", "2a", 0.4727, 0, 0.5437], ["O", "2a", 0.5361, 0, 0.8368], ["O", "2a", 0.5957, 0, 0.1082], ["O", "2a", 0.6475, 0, 0.4215], ["O", "2a", 0.6784, 0, 0.7071], ["O", "2a", 0.7762, 0, 0.0663], ["O", "2a", 0.8329, 0, 0.3979], ["N", "2a", 0.2917, 0, 0.5701], ["N", "2a", 0.8865, 0, 0.7345]], "relaxed_in": "r²SCAN", "before_relaxation": {"source": "a calculated one from the Alexandria database", "space_group": "Cm", "cell": {"a": 14.808, "b": 3.802, "c": 9.506, "beta": 101.2}, "sites": [["Ca", "2a", 0, 0, 0], ["Ca", "2a", 0.0889, 0, 0.5471], ["Ti", "2a", 0.3109, 0, 0.0724], ["Ti", "2a", 0.3639, 0, 0.4036], ["Ti", "2a", 0.4104, 0, 0.7248], ["Ti", "2a", 0.6595, 0, 0.8943], ["Ti", "2a", 0.6893, 0, 0.2562], ["Ti", "2a", 0.7742, 0, 0.5956], ["O", "2a", 0.1758, 0, 0.9331], ["O", "2a", 0.2295, 0, 0.2514], ["O", "2a", 0.3828, 0, 0.9415], ["O", "2a", 0.407, 0, 0.2305], ["O", "2a", 0.4712, 0, 0.5462], ["O", "2a", 0.5351, 0, 0.8399], ["O", "2a", 0.5908, 0, 0.1149], ["O", "2a", 0.6461, 0, 0.4243], ["O", "2a", 0.6777, 0, 0.7078], ["O", "2a", 0.7731, 0, 0.0674], ["O", "2a", 0.8318, 0, 0.402], ["N", "2a", 0.2907, 0, 0.5729], ["N", "2a", 0.8859, 0, 0.7369]]}}, "values": {"formation_energy_eV_per_atom": -3.05, "energy_above_hull_meV_per_atom": 69, "cohesive_energy_eV_per_atom": 6.53, "band_gap_eV": 2.07, "gap_is_direct": false, "least_direct_gap_eV": 2.34, "density_g_per_cm3": 3.72, "volume_Å3_per_atom": 12.15, "magnetic_order": "none", "dimensions_of_bonding": 3, "is_polar": true, "nearest_neighbours_Å": {"Ti–O": 1.77, "Ti–N": 1.9, "Ca–O": 2.45}, "neighbours": {"Ca1": "9 O (7 at 2.45 to 2.80 and 2 at 3.31 Å), 1 N at 2.72 Å and 4 Ti (2 at 3.27 and 2 at 3.30 Å) [1 more O at 3.45 Å]", "Ca2": "6 O (2 at 2.47, 2 at 2.54 and 2 at 2.60 Å) and 1 N at 2.94 Å", "Ti1": "6 O at 1.77 to 2.22 Å [TiO₆ octahedron, uneven bonds, angles 77 to 101°]", "Ti2": "5 O (4 at 1.86 to 1.95 and 1 at 2.20 Å) and 1 N at 2.08 Å [TiO₅N octahedron, uneven bonds, angles 79 to 104°]", "Ti3": "3 N (2 at 1.93 and 1 at 2.05 Å) and 3 O (1 at 1.93, 1 at 2.06 and 1 at 2.13 Å) [TiN₃O₃ octahedron, uneven bonds, angles 79 to 112°]", "Ti4": "6 O (5 at 1.80 to 2.10 and 1 at 2.36 Å) [TiO₆ octahedron, uneven bonds, angles 74 to 119°]", "Ti5": "6 O (4 at 1.78 to 1.98 and 2 at 2.24 to 2.34 Å) [TiO₆ octahedron, uneven bonds, angles 77 to 108°]", "Ti6": "3 N (1 at 1.90 and 2 at 1.92 Å) and 3 O (1 at 1.91, 1 at 2.18 and 1 at 2.23 Å) [TiN₃O₃ octahedron, uneven bonds, angles 78 to 104°]", "O1": "3 Ti (2 at 1.93 and 1 at 2.15 Å) and 1 Ca at 2.80 Å", "O2, O10 and O11": "4 Ti at 1.95 to 2.34 Å", "O3": "2 Ti at 1.77 and 2.13 Å (154° apart) and 2 Ca at 2.52 Å", "O4": "2 Ti at 1.84 and 1.87 Å (111° apart) and 2 Ca at 3.31 Å", "O5": "2 Ti at 1.86 and 2.06 Å (99° apart) and 2 Ca at 2.54 Å", "O6 and O9": "2 Ti at 1.80 to 1.93 Å (142 to 165° apart) and 2 Ca at 2.55 to 2.60 Å", "O7 and O8": "2 Ti (1 at 1.78 to 1.81 and 1 at 2.23 to 2.36 Å) and 2 Ca at 2.45 to 2.47 Å", "N1": "4 Ti (2 at 1.92, 1 at 2.05 and 1 at 2.08 Å) and 1 Ca at 2.94 Å", "N2": "3 Ti (1 at 1.90 and 2 at 1.93 Å) and 1 Ca at 2.72 Å"}, "shortest_distances_of_other_pairs_Å": {"Ti–Ti": 2.86, "Ca–Ca": 3.77}, "lowest_mixture_of_other_formulas": [{"formula": "CaTi2O5", "space_group": "Pbam", "share_of_atoms": 0.762, "formation_energy_eV_per_atom": -3.408, "structure_is_by_analogy": true}, {"formula": "Ti8N9", "space_group": "P-1", "share_of_atoms": 0.152, "formation_energy_eV_per_atom": -1.872, "structure_is_from": "our own calculations"}, {"formula": "TiO2", "space_group": "I4_1/amd", "share_of_atoms": 0.071, "formation_energy_eV_per_atom": -3.326, "structure_is_from": "the Materials Project"}, {"formula": "N2", "space_group": "Pa-3", "share_of_atoms": 0.015, "formation_energy_eV_per_atom": -0.016, "structure_is_from": "the Materials Project"}], "energy_above_that_mixture_meV_per_atom": 69}, "notes_on_the_results": {"notes": ["Through its 9 O and 1 N, Ca1 shares faces with 2 Ca and 4 Ti, edges with 2 Ti, and corners with 6 Ti. Through its 6 O and 1 N, Ca2 shares faces with 2 Ca and 2 Ti, and corners with 10 Ti. Through its 3 to 6 O and 0 to 3 N, each Ti shares faces with 0 to 2 Ca, edges with 0 to 2 Ca and 3 to 6 Ti, and corners with 1 to 5 Ca and 2 to 4 Ti (Ti–O/N–Ti 142 to 165°).", "The formation energy is relative to fcc Ca, ω-Ti (lower in r²SCAN than its usual form), O₂ molecules and N₂ molecules.", "The TiO₂ in the mixture lies 14 meV per atom below its usual form, which is in space group P4_2/mnm (COD 9001681).", "Learned potentials relaxed some other structures of this formula and put them higher, and DFT didn't calculate them, so one may still be lower.", "No moments survive from a start with parallel spins.", "The band gap is indirect, from a point near k = (0.02, 0.16, −0.5) to Γ. The least direct gap lies at a point near k = (0.05, 0.1, 0.49). Here k is in the reciprocal axes of the conventional cell."]}, "run_times": {"relaxation_and_ground_state": ["The learned potential PET-MAD, first guess at the structure, which DFT may not use (21 atoms): 17 s on 4 vCPUs (AMD EPYC).", "r²SCAN single point (21 atoms, 48 k-points, spin-polarised): 37 s on 4 vCPUs (AMD EPYC).", "r²SCAN single point (21 atoms, 144 k-points): 14 s on 16 vCPUs (AMD EPYC).", "r²SCAN relaxation (21 atoms, 48 k-points, 7 steps): 16 s on 16 vCPUs (AMD EPYC).", "r²SCAN single point with band energies, 3 runs (21 atoms, 48 k-points): from 12 s (bands at 30 k-points) to 18 s (bands at 89 k-points) on 16 vCPUs (AMD EPYC), summing to 44 s.", "Together these used 23 vCPU-minutes."]}}